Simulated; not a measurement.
{"formula": "BaPdRhO6", "space_group": "P312", "property": "orbital make-up of the electronic states", "method": {"name": "r²SCAN, with Löwdin's projections of the states", "program": "our DFT code", "known_error": "In our tests on 61 crystals, our DFT code and VASP agreed within 0.05 eV on a centre and 1 point on a share nine times in ten, but another choice of orbitals often changes a share by 10 to 60% of itself, and typically moves a centre by 0.1 eV, or by 0.3 for an early metal's d and 0.7 for a metal's p."}, "notes": ["Our DFT code projects the states on free atoms' orbitals, made orthogonal by Löwdin's method, and our own script averages over energy, so counts and shares are approximate.", "A shell's centre is the mean energy of the middle 80% of its filled states, over all its element's atoms, and its marks are the means around their 10% and 90% points. Its count includes its share of the bonds, so a formally empty shell has one too.", "What a shell has below the lowest energy that is counted, as in the 2s bands of N, O and F, is left out, so its count can be short.", "Energies are from the valence-band top, and states are counted down to −12 eV, or −17 for Ba 5p. A shell may have gaps between its marks, so its centre is a mean and needn't be a level. Weight in a distant band can pull a mark far out, and the centre too.", "The shares of the highest filled and the lowest empty state are means over any states that are degenerate with them. Those within 0.3 eV can differ, since a flatter band nearby can outweigh that state.", "The rest of the states lies in shells that aren't named, such as most elements' outer s, or in no orbital, as between the atoms. Most metals' empty p shells aren't projected on, so their neighbours' counts and shares take in part of that weight.", "The empty d shell of Ba is projected on for the shares, and not for the counts.", "The d shell of Ba is wide enough to take in part of the neighbours' states, so its weight in the filled states can be too high.", "These states are calculated without spin–orbit coupling, which would split Ba 5p.", "The remaining notes are on the crystal's structure and ground state.", "r²SCAN can choose the wrong magnetic order, or give one to a crystal that really has none."], "caution": "The crystal's structure or ground state is in some doubt; see the notes after the results.", "structure": {"cell": {"a": 5.203, "c": 5.758}, "sites": [["Ba", "1a", 0, 0, 0], ["Pd", "1d", "1/3", "2/3", 0.5], ["Rh", "1f", "2/3", "1/3", 0.5], ["O", "6l", 0.3794, 0.0074, 0.6867]], "relaxed_in": "r²SCAN", "starting_structure": "a calculated one from the Alexandria database"}, "values": {"filled_shells": {"Ba 5p": {"electrons_per_atom": 5.9, "centre_eV": -10.8, "lower_mark_eV": -10.9, "upper_mark_eV": -9.6}, "Pd 4d": {"electrons_per_atom": 7.8, "centre_eV": -4.11, "lower_mark_eV": -6.4, "upper_mark_eV": -0.8}, "Rh 4d": {"electrons_per_atom": 6.5, "centre_eV": -4.59, "lower_mark_eV": -6.5, "upper_mark_eV": -0.9}, "O 2p": {"electrons_per_atom": 4.8, "centre_eV": -2.97, "lower_mark_eV": -6.1, "upper_mark_eV": -0.7}}, "shares_within_0.3_eV_of_the_valence_band_top_percent": {"O 2p": 65, "Pd 4d": 18, "Rh 4d": 13, "Ba 5d": 1, "the rest": 3}, "shares_within_0.3_eV_of_the_conduction_band_bottom_percent": {"O 2p": 51, "Rh 4d": 39, "Pd 4d": 5, "Ba 5d": 2, "the rest": 3}, "shares_of_the_highest_filled_state_percent": {"O 2p": 71, "Pd 4d": 26, "Ba 5d": 1, "the rest": 2}, "shares_of_the_lowest_empty_state_percent": {"O 2p": 44, "Rh 4d": 41, "Pd 4d": 6, "Ba 5d": 5, "the rest": 4}}, "ground_state": {"method": "r²SCAN", "program": "our DFT code", "energy_above_hull_meV_per_atom": 95, "magnetic_order": "antiferromagnetic"}, "notes_on_the_results": {"notes": ["The highest energy at which Ba 5p holds most of the states is −10.54 eV, and the next band begins 3.70 eV above that.", "The remaining notes are on the crystal's structure and ground state.", "Without a U, the gap in r²SCAN of a compound with moments on an open d shell can be several times too narrow.", "The ground state leaves out spin–orbit coupling, which is strong on Rh, and can change or remove the moments, and with them the order and any gap."]}, "run_times": {"this_property": ["Our DFT code, r²SCAN single point with density of states, 2 runs (18 atoms, 147 k-points, 720-point k-mesh for the density of states, spin-polarised): 38 to 43 s each on 16 vCPUs (AMD EPYC).", "Of these, the runs added for the analysis of the shells (methods run: r²SCAN) used 11 vCPU-minutes.", "Of these, the runs added for the analysis of the band edges (methods run: r²SCAN) used 10 vCPU-minutes.", "A calculation may also rest on runs that weren't added for it."]}}